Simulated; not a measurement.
{"formula": "AgTaP2O6(P2O7)", "space_group": "P2_12_12_1", "property": "band gap under pressure", "method": {"name": "r²SCAN, from cells of slightly less and more volume with the shape and atoms relaxed, at 0 K", "program": "dft", "known_error": "In our tests of r²SCAN on nine mostly stiff crystals without moments, the gap's dE/d ln V was on average 1.0 eV from the measured one and its dE/dP 7 meV per GPa, though a soft crystal's error per GPa can be many times that."}, "notes": ["The slopes leave out spin–orbit coupling, which can change them.", "The remaining notes are on the crystal's structure and ground state.", "r²SCAN puts Cu's and Ag's filled d levels too high, so such a compound's gap is typically 0.8 to 1.5 eV too narrow, and can close.", "With spin–orbit coupling a gap in r²SCAN is usually too narrow, so it needn't be nearer the real one than the gap without."], "caution": "Some of these results are doubtful; see the notes after them.", "structure": {"cell": {"a": 7.098, "b": 8.304, "c": 17.458}, "sites": [["Ag", "4a", 0.2084, 0.2131, 0.4794], ["Ta", "4a", 0.2293, 0.777, 0.7144], ["P", "4a", 0.0651, 0.808, 0.4249], ["P", "4a", 0.0866, 0.3975, 0.9246], ["P", "4a", 0.0993, 0.4002, 0.6611], ["P", "4a", 0.0995, 0.8465, 0.1711], ["O", "4a", 0.0066, 0.2805, 0.9893], ["O", "4a", 0.0147, 0.8413, 0.6476], ["O", "4a", 0.0733, 0.5694, 0.9426], ["O", "4a", 0.0766, 0.3008, 0.2818], ["O", "4a", 0.0708, 0.8527, 0.0878], ["O", "4a", 0.0825, 0.8274, 0.8043], ["O", "4a", 0.1063, 0.2673, 0.1239], ["O", "4a", 0.1073, 0.4109, 0.5775], ["O", "4a", 0.1301, 0.5595, 0.7053], ["O", "4a", 0.1593, 0.9622, 0.4118], ["O", "4a", 0.1749, 0.0024, 0.2085], ["O", "4a", 0.1995, 0.6556, 0.4149], ["O", "4a", 0.2426, 0.7118, 0.1989]], "relaxed_in": "r²SCAN", "starting_structure": "a measured one from the Crystallography Open Database"}, "values": {"gap_slope_with_pressure_meV_per_GPa": 7.3, "gap_slope_with_log_volume_eV": -0.24, "least_direct_gap_slope_with_log_volume_eV": null, "hydrostatic_bulk_modulus_GPa": 33.1}, "ground_state": {"method": "r²SCAN", "program": "dft", "energy_above_hull_meV_per_atom": 0, "band_gap_eV": 2.36, "band_gap_with_spin_orbit_eV": 2.18, "magnetic_order": "none"}, "notes_on_the_results": {"notes": ["With 2% less and more volume (steps of 0.02 in ln V), and the shape and atoms relaxed, the pressure changes by +0.68 and −0.64 GPa, which is a bulk modulus of 33.1 GPa. Each 1% of volume changes a by 0.16%, b by 0.20% and c by 0.65%.", "The r²SCAN gap changes by +8 meV when squeezed and by −1 meV when stretched, so dE/d ln V is −0.24 eV and dE/dP is 7.3 meV per GPa. The two sides differ, so that slope is rough.", "The least direct gap changes by +9 meV when squeezed and by −1 meV when stretched. Those make no single slope. The squeezed side alone gives a dE/d ln V of −0.47 eV and the stretched side −0.06, and neither counts as a result.", "A slope of under 1 eV in the volume is within the method's error, so even its sign is unsure.", "The remaining notes are on the crystal's structure and ground state.", "The ground state's band edges weren't searched for again with spin–orbit coupling, so its gap with that may be too wide."]}, "run_times": {"this_property": ["r²SCAN relaxation in a fixed cell, 8 runs (76 atoms, 48 k-points): from 72 s (2 steps) to 5.5 min (9 steps) on 16 vCPUs, summing to 24 min.", "r²SCAN single point with band energies, 3 runs (76 atoms, 12 k-points): from 35 s (bands at 18 k-points) to 58 s (bands at 34 k-points) on 16 vCPUs (AMD EPYC), summing to 2.5 min.", "Together these used 7.1 vCPU-hours."]}}